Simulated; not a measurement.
{"formula": "CrTi2F9", "space_group": "C2", "property": "band gap", "method": {"name": "HSE06, without phonons or spin–orbit coupling", "program": "dft", "known_error": "In our tests on 44 magnetic insulators of 3d metals, HSE06 missed the measured gap, mostly an edge of absorption, by 0.7 eV on average, and was usually too wide."}, "notes": ["The least direct gap is taken within one spin.", "Excitations within a partly filled d shell can absorb light far below this gap.", "Coordinates of k are in the reciprocal axes of the conventional cell.", "The remaining notes are on the crystal's structure and ground state.", "r²SCAN+U can choose the wrong magnetic order, or give one to a crystal that really has none.", "With a U, an order of the d orbitals can distort a crystal far more than it really does."], "values": {"band_gap_eV": 2.68, "gap_type": "indirect", "valence_top_at": "zone-boundary point k = (1, 0, 0)", "conduction_bottom_at": "Γ", "least_direct_gap_eV": 2.71, "least_direct_gap_at": "zone-boundary point k = (1, 0, −0.5)", "sizes_of_the_largest_moments_within_atomic_spheres_μB": {"Cr": 2.4, "Ti": 0.71}}, "structure": {"cell": {"a": 9.56, "b": 5.506, "c": 6.759, "beta": 90.37}, "sites": [["Cr", "2a", 0, 0, 0], ["Ti", "4c", 0.1666, 0.5024, 0.3289], ["F", "2b", 0, 0.5088, 0.5], ["F", "4c", 0.0829, 0.2409, 0.1624], ["F", "4c", 0.0842, 0.7491, 0.1613], ["F", "4c", 0.1611, 0.997, 0.8375], ["F", "4c", 0.2499, 0.2683, 0.502]], "relaxed_in": "r²SCAN+U (U = 1 eV on Cr and 1.4 eV on Ti)", "starting_structure": "a calculated one, made by putting other elements into a structure from the Materials Project or the Crystallography Open Database and relaxing it with the learned potential PET-OMat"}, "ground_state": {"method": "r²SCAN+U", "program": "dft", "energy_above_hull_meV_per_atom": 13, "band_gap_eV": 1.44, "magnetic_order": "ferrimagnetic"}, "notes_on_the_results": {"notes": ["Both edges belong to the minority spin.", "The remaining notes are on the crystal's structure and ground state.", "The crystal's relaxation began in space group P-3m1 with 12 atoms in the primitive cell, and didn't keep that symmetry."]}, "run_times": {"this_property": ["HSE06 single point with band energies (12 atoms, 36 k-points, bands at 3 k-points, spin-polarised): 49 s on 16 vCPUs (AMD EPYC)."]}}